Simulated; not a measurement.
{"formula": "CsSbPo2", "space_group": "P2_1/c", "property": "point defect", "of": {"defect": "Te on Sb's site"}, "method": {"name": "HSE06 supercell at one k-point, with the atoms held where r²SCAN+rVV10 left them after a search in PBEsol, and corrected for its size", "program": "VASP 6.6.1, with our DFT code for the band gap and the permittivities, and pydefect 0.10.1 for the correction", "known_error": "Twenty donors' levels were 0.13 eV from measured ones on average, but the eight deeper than 0.1 eV were 0.3 off and the worst 1.2."}, "notes": ["Charges from +1 to −1 were calculated, in a supercell of 48 atoms whose images lie 11.1 Å apart. There, at one mean-value k-point, away from Γ, VASP relaxed twelve defect structures with PBEsol, and then, with r²SCAN+rVV10, the best at each charge that the defect held. A relaxation stops, often at its first step in the second functional, once it is predicted to gain under 4 meV more in the first or 8 meV in the second, and that gain is counted. One that runs out of steps may have up to 50 meV left. The size correction (after Kumagai and Oba) uses a static permittivity of 10 to 34 by axis.", "Only the nearest neighbours are listed, so longer bonds may be left out.", "The remaining notes are on the crystal's structure and ground state.", "Rough estimates, from structures that learned potentials relaxed, put some other structures of this formula higher, and DFT didn't calculate them.", "Nearly all the compounds of Po from which the hull is built are copies of like elements' compounds, so a missing competing phase is likelier than usual.", "The ground state's band edges weren't searched for again with spin–orbit coupling, so its gap with that may be too wide. The ground state's two gaps alone don't show whether spin–orbit coupling has inverted the bands.", "Without spin–orbit coupling, the gap in r²SCAN+rVV10 of a compound of Pb, Bi or Po can be far wider than the real one, as it is in PbTe and Bi₂Te₃.", "With spin–orbit coupling a gap in r²SCAN+rVV10 is usually too narrow, unless the bands are inverted, so it needn't be nearer the real one than the gap without."], "caution": "Some of these results are doubtful; see the notes after them.", "values": {"host_band_gap_eV": 0.75, "stable_charges": null, "transition_levels": [{"charges": "+1/-1", "above_valence_band_eV": null, "below_conduction_band_eV": null}]}, "structure": {"cell": {"a": 7.769, "b": 11.117, "c": 8.245, "beta": 103.47}, "sites": [["Cs", "4e", 0.1905, 0.0479, 0.2784], ["Sb", "4e", 0.4099, 0.6716, 0.3715], ["Po", "4e", 0.1449, 0.7564, 0.5354], ["Po", "4e", 0.3229, 0.0782, 0.7883]], "relaxed_in": "r²SCAN+rVV10", "starting_structure": "a guess, made by putting other elements into another crystal's structure, with its cell estimated from like compounds, by learned potentials and a fit to DFT's volumes"}, "ground_state": {"method": "r²SCAN+rVV10", "program": "our DFT code", "energy_above_hull_meV_per_atom": 20, "magnetic_order": "none"}, "notes_on_the_results": {"notes": ["VASP then ran HSE06 on two of the defect's structures and on the perfect cell, with the atoms held. Those are the states that were stable in r²SCAN or might become so, and the hybrid hasn't tested any other charge. The valence-band top is the perfect cell's highest level, moved by r²SCAN's step from its k-point to the true top, and the gap of 0.7 eV is HSE06's by our DFT code. These values leave out spin–orbit coupling, which narrows the ground state's gap by 0.19 eV.", "As the Fermi level rises through the gap, the defect's charge seems to go from +1 to −1. (+1/−1) isn't settled: at a charge of 0, the search for a trapped electron found only one that has at most a quarter of its orbital on any one atom, and whose depth this method can't give. Whatever that state's energy, the charges +1 and −1 cross 0.54 eV above the valence-band top and 0.20 eV below the conduction-band bottom, so the donor level is at least that deep. The charge of −1 may not be stable at all, since the state at a charge of 0 may lie lower.", "Counting from the valence-band top, the study from r²SCAN+rVV10's energies, in the same gap, has (+1/−1) unsettled at 0.51 eV. Not all of that study's levels are settled.", "At a charge of +1, it has 4 Po at 2.86 to 3.23 Å, where Sb had 4 Po at 2.87 to 3.25 Å. At a charge of −1, it has 4 Po at 2.88 to 3.44 Å, where Sb had 4 Po at 2.87 to 3.25 Å, and lies 0.8 Å off the site, and one Po atom has moved 1.1 Å away from the defect's site.", "At a charge of −1 at least one starting structure didn't settle, or rearranged the whole cell, and is left out."]}, "run_times": {"this_property": ["Our DFT code, r²SCAN single point (16 atoms, 12 k-points): 47 s on 4 vCPUs (Intel Xeon).", "Our DFT code, r²SCAN single point (16 atoms, 60 k-points): 35 s on 16 vCPUs (Intel Xeon).", "Our DFT code, r²SCAN single point with band energies, 3 runs (16 atoms, 45 k-points): from 19 s (bands at 4 k-points) to 62 s (bands at 100 k-points) on 16 vCPUs (Intel Xeon), summing to 2.1 min.", "Our DFT code, HSE06 single point with band energies (16 atoms, 20 k-points, bands at 5 k-points): 4.0 min on 32 vCPUs (AMD EPYC).", "Our DFT code, r²SCAN DFPT Γ-point phonons, permittivity and Born charges with their ground state (16 atoms, 60 k-points): 2.4 h on 16 vCPUs (Intel Xeon).", "pydefect, finite-size charge corrections, 19 runs: 2 to 5 s each on 4 vCPUs (AMD EPYC), summing to 53 s.", "Its runs, timed or not, include those on the perfect crystal, and the semilocal search for the defect's structures."]}}